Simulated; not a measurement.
{"formula": "CoTiO3", "space_group": "R-3", "property": "the gap and the moments in a hybrid functional", "method": {"name": "a hybrid functional, starting from the crystal as relaxed in r²SCAN+U (U = 2.3 eV on Co and 1.4 eV on Ti)", "program": "dft", "settings": {"hybrid": "PBE0"}, "run_in": "PBE0", "as_run": ["The DFT code calculated the crystal as relaxed in r²SCAN+U, with no atom moved and in its magnetic order, in PBE0, which has 25% exact exchange at every range, with the rest of exchange and correlation from PBE."], "in_general": "Bands and any moments are made self-consistent in the hybrid from the ground state's magnetic order, with atoms held and without spin–orbit coupling. The less a crystal screens, the more exact exchange it needs. In our tests against 125 nonmagnetic solids' measured gaps, HSE06 was mostly nearer where PBE0 gave under 5 eV, which averaged 0.5 too wide. PBE0 was nearer above. Beyond 6.5 eV both fell short. The DFT code gives the levels and the moments, and our own scripts find the band edges among them."}, "notes": ["The DFT code calculated the crystal as relaxed in r²SCAN+U, with no atom moved and in its magnetic order, in PBE0, which has 25% exact exchange at every range, with the rest of exchange and correlation from PBE."], "structure": {"cell": {"a": 5.08, "c": 13.897}, "sites": [["Co", "6c", 0, 0, 0.1432], ["Ti", "6c", 0, 0, 0.3546], ["O", "18f", 0.0183, 0.3719, 0.9208]], "relaxed_in": "r²SCAN+U (U = 2.3 eV on Co and 1.4 eV on Ti)", "starting_structure": "a measured one from the Crystallography Open Database"}, "values": {"band_gap_by_PBE0_in_eV": 4.45}, "notes_on_the_results": {"notes": ["Band gap (PBE0): 4.45 eV, indirect. The least direct gap is 4.47 eV. That is in the zone of the magnetic cell, which is twice as large as the crystal's primitive cell and folds its bands. r²SCAN+U's own gap is 2.88 eV, and its least direct gap is 2.90 eV.", "Moments in PBE0: Co 2.60 (2.59 before) μB, with a net moment of 0.00 μB per formula unit."]}, "run_times": {"this_calculation": ["PBE0 single point (20 atoms, 32 k-points, spin-polarised): 3.0 min on 16 vCPUs (AMD EPYC)."]}}